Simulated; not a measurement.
{"formula": "LaPS", "space_group": "Pnma", "property": "point defect", "of": {"defect": "O on S's site", "site": ["S", "4c", 0.4876, 0.25, 0.6801]}, "method": {"name": "r²SCAN supercell at one k-point, searched from several starting structures in PBEsol, corrected for its size, and set against HSE06's band edges", "program": "VASP 6.6.1, with our DFT code for the band edges and the permittivity, and pydefect 0.10.1 for the correction", "known_error": "This sort of defect wasn't checked systematically, but donors' levels deeper than 0.1 eV were 0.4 eV from measured ones on average, and anion vacancies' 0.6 eV; formation energies were 0.5 eV off for Schottky and Frenkel pairs, nearly all in halides, and a like calculation of neutral oxygen vacancies was 0.8 eV off."}, "notes": ["An electron that might trap itself beside it wasn't sought. Only the nearest neighbours are listed, so longer bonds may be left out."], "caution": "Some of these results are doubtful; see the notes after them.", "values": {"stable_charges": null, "transition_levels": null, "formation_energy_with_fermi_level_at_valence_band_top_eV": null, "formation_energy_with_fermi_level_in_mid_gap_eV": null}, "structure": {"cell": {"a": 5.737, "b": 5.636, "c": 17.342}, "sites": [["La", "4c", 0.0163, 0.25, 0.1374], ["La", "4c", 0.483, 0.25, 0.8504], ["P", "8d", 0.1879, 0.0497, 0.503], ["S", "4c", 0.0144, 0.25, 0.311], ["S", "4c", 0.4876, 0.25, 0.6801]], "relaxed_in": "r²SCAN", "starting_structure": "a calculated one from the Materials Project"}, "ground_state": {"method": "r²SCAN", "program": "our DFT code", "energy_above_hull_meV_per_atom": 0, "magnetic_order": "none"}, "notes_on_the_results": {"notes": ["Charges from +2 to −2 were calculated, in a supercell of 96 atoms whose images lie 11.5 Å apart. There, at one mean-value k-point, away from Γ, VASP relaxed 18 defect structures with PBEsol, and then, with r²SCAN, the best at each charge that the defect held. A relaxation stops, often at its first step in the second functional, once it is predicted to gain under 4 meV more in the first or 8 meV in the second, and that gain is counted. One that runs out of steps may have up to 50 meV left. The size correction (after Kumagai and Oba) uses a static permittivity of 16.2 to 17.2 by axis. Of two sites it is on the one that is lowest at a charge of 0, by 0.12 eV in PBEsol. Its other charges were started only there, and on another site its levels may differ.", "The band edges are HSE06's, by our DFT code, 0.7 eV apart. Aligned by the mean electrostatic potential, HSE06's valence-band top lies 0.26 eV below r²SCAN's, and its conduction-band bottom 0.01 eV below r²SCAN's, whose gap is 0.49 eV with the supercell's settings. Unless it is said below, a deep level stays put while those edges move, so its depth changes by that edge's shift.", "The defect's levels aren't settled, since the search for a trapped hole found only one that is spread over many atoms, whose depth this method can't give.", "What follows is what came out all the same, and none of it is settled. The states that are counted give no level in the gap.", "At a charge of 0, it has 3 La at 2.40 to 2.50 Å, where S had 5 La at 2.89 to 2.95 Å (of which 2 La are now 3.35 to 3.38 Å away), and lies 0.5 Å off the site.", "Formation energy, not settled: 1.06 eV with the Fermi level in mid-gap (1.06 eV at the valence-band top and 1.06 eV at the conduction-band bottom), under the conditions of growth that favour the defect most, with chemical potentials, counted from the elements at 0 K, of −4.05 eV for O and −2.00 eV for S, in equilibrium with solid LaP₅ from the Materials Project, solid LaP₂ from the Materials Project and solid La₂O₂S from the Materials Project.", "Much of the conduction-band bottom lies on La, whose 4f levels r²SCAN misplaces, so the defect's levels are less sure than usual. Not every starting structure settled in the search for a distortion that traps a hole at a charge of 0, so a lower state at a charge of +1 may have been missed.", "These further numbers aren't settled. At a charge of +1 the search for a trapped hole found one that is bound by 0.06 eV, but its atoms hadn't come to rest. The distortion that traps the hole costs 0.34 eV, so that its light would peak at 0.34 eV.", "The remaining notes are on the crystal's structure and ground state.", "Learned potentials relaxed some other structures of this formula and put them higher, and DFT didn't calculate them, so one may still be lower.", "In r²SCAN, a gap as narrow as this crystal's is often half the real one, or less."]}, "run_times": {"this_property": ["Our DFT code, r²SCAN single point (24 atoms, 18 k-points): 19 s on 4 vCPUs (AMD EPYC).", "Our DFT code, HSE06 single point with band energies (24 atoms, 18 k-points, bands at 5 k-points): 3.4 min on 32 vCPUs (AMD EPYC).", "Our DFT code, r²SCAN single point with band energies (24 atoms, 36 k-points, bands at 4 k-points): 34 s on 4 vCPUs (AMD EPYC).", "Our DFT code, r²SCAN DFPT Γ-point phonons, permittivity and Born charges with their ground state (24 atoms, 50 k-points, further k-points of its own for the field's response): 3.5 min on 16 vCPUs (AMD EPYC).", "pydefect, finite-size charge corrections, 32 runs: 2 to 6 s each on 4 vCPUs, summing to 97 s.", "Its runs, timed or not, include those on the perfect crystal, and any on an element, but not those behind its hull of competing phases."]}}